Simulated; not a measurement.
{"formula": "ScNiRhSi3", "space_group": "I4/mmm", "property": "orbital make-up of the electronic states", "method": {"name": "r²SCAN, with Löwdin's projections of the states", "program": "our DFT code", "known_error": "In our tests on 61 crystals, our DFT code and VASP agreed within 0.05 eV on a centre and 1 point on a share nine times in ten, but another choice of orbitals often changes a share by 10 to 60% of itself, and typically moves a centre by 0.1 eV, or by 0.3 for an early metal's d and 0.7 for a metal's p."}, "notes": ["Our DFT code projects the states on free atoms' orbitals, made orthogonal by Löwdin's method, and our own script averages over energy, so counts and shares are approximate.", "A shell's centre is the mean energy of the middle 80% of its filled states, over all its element's atoms, and its marks are the means around their 10% and 90% points. Its count includes its share of the bonds, so a formally empty shell has one too.", "Energies are from the Fermi level, and states are counted down to −12 eV, or −17 for Sc 3d and Si 3p. A shell may have gaps between its marks, so its centre is a mean and needn't be a level. Weight in a distant band can pull a mark far out, and the centre too.", "Densities of states are of both spins, and are converged to about 5%, except beside narrow peaks and in dips. Those at the Fermi level are averaged over about 0.1 eV, so beside a steep edge they take in its tail.", "The rest of the states lies in shells that aren't named, such as most elements' outer s, or in no orbital, as between the atoms. Most metals' empty p shells aren't projected on, so their neighbours' counts and shares take in part of that weight.", "The d shell of Sc is wide enough to take in part of the neighbours' states, so its weight in the filled states and at the Fermi level can be too high."], "values": {"filled_shells": {"Sc 3d": {"electrons_per_atom": 1.9, "centre_eV": -2.36, "lower_mark_eV": -6.8, "upper_mark_eV": -0.3}, "Ni 3d": {"electrons_per_atom": 8.9, "centre_eV": -3.03, "lower_mark_eV": -4.6, "upper_mark_eV": -1.5}, "Rh 4d": {"electrons_per_atom": 8.4, "centre_eV": -3.32, "lower_mark_eV": -5.7, "upper_mark_eV": -1.4}, "Si 3p": {"electrons_per_atom": 2.9, "centre_eV": -4.0, "lower_mark_eV": -7.9, "upper_mark_eV": -1.1}}, "states_at_the_fermi_level_per_eV_per_atom": 0.34, "mean_states_per_eV_per_atom_in_ranges_from_the_fermi_level": {"−1.5 to 0 eV": 0.47, "−0.3 to 0 eV": 0.33, "0 to 0.3 eV": 0.38, "0 to 1.5 eV": 0.36}, "shares_at_the_fermi_level_percent": {"Sc 3d": 35, "Si 3p": 28, "Rh 4d": 14, "Ni 3d": 10, "the rest": 13}, "states_at_the_fermi_level_per_eV_per_atom_of_its_element": {"Sc 3d": 0.71, "Ni 3d": 0.21, "Rh 4d": 0.28, "Si 3p": 0.19}}, "structure": {"cell": {"a": 3.901, "c": 23.408}, "sites": [["Sc", "4e", 0, 0, 0.1453], ["Ni", "4e", 0, 0, 0.4022], ["Rh", "4d", 0, 0.5, 0.25], ["Si", "4e", 0, 0, 0.3071], ["Si", "8g", 0, 0.5, 0.0505]], "relaxed_in": "r²SCAN", "starting_structure": "a calculated one, made by putting other elements into a structure from the Materials Project or the Crystallography Open Database and relaxing it with the learned potential PET-OMat"}, "ground_state": {"method": "r²SCAN", "program": "our DFT code", "energy_above_hull_meV_per_atom": 11, "magnetic_order": "none"}, "notes_on_the_results": {"notes": ["Within 1.5 eV of the Fermi level the density of states, per eV and atom and averaged over about 0.1 eV, is highest (0.72) at the lower end of that range. Within 1.5 eV of the Fermi level it is lowest (0.19) at +0.60 eV."]}, "run_times": {"this_property": ["Our DFT code, r²SCAN single point with density of states (12 atoms, 9×9×9 k-mesh, 17×17×17 k-mesh for the density of states): 32 s on 16 vCPUs (AMD EPYC)."]}}